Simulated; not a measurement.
{"formula": "CaPtF6", "space_group": "P-31c", "property": "spin–orbit splittings at the band edges", "method": {"name": "r²SCAN with spin–orbit coupling", "program": "dft", "known_error": "In our tests on 11 semiconductors with no atom heavier than tellurium, r²SCAN's split-off energies were typically 5% under the measured ones (in Carrier and Wei, arXiv:cond-mat/0403409), while its gaps are usually too narrow, and its spin splittings have had only one test against measurement (Sakano et al., arXiv:1205.3005)."}, "notes": ["The bands, and so the gap, were made self-consistent with spin–orbit coupling, with no atom moved.", "The crystal has an inversion, which with time reversal keeps every level twofold, so no band's spins are split.", "Coordinates of k are in the reciprocal axes of the conventional cell.", "The remaining notes are on the crystal's structure and ground state.", "In our tests on compounds of Rh, Ir, Pd, Pt or Au with oxygen or a halogen, the gap in r²SCAN was typically 30 to 50% narrower than HSE06's, which may itself be too wide.", "With spin–orbit coupling a gap in r²SCAN is usually too narrow, so it needn't be nearer the real one than the gap without."], "structure": {"cell": {"a": 5.175, "c": 9.996}, "sites": [["Ca", "2c", "1/3", "2/3", 0.25], ["Pt", "2b", 0, 0, 0], ["F", "12i", -0.0024, 0.3013, 0.1148]], "relaxed_in": "r²SCAN", "starting_structure": "a calculated one from the Alexandria database"}, "values": {"r²SCAN_gap_without_the_coupling_eV": 3.16, "r²SCAN_gap_with_the_coupling_eV": 2.99, "valence_top_at": "near k = (0.33, 0.33, 0.33)", "conduction_bottom_at": "near k = (0.49, 0.03, 0.03)", "valence_spin_splitting_meV": 0, "valence_spin_splitting_coefficient_α_eV_Å": 0, "conduction_spin_splitting_meV": 0, "conduction_spin_splitting_coefficient_α_eV_Å": 0}, "ground_state": {"method": "r²SCAN", "program": "dft", "energy_above_hull_meV_per_atom": 0, "magnetic_order": "none"}, "notes_on_the_results": {"notes": ["Without the coupling, neither edge is a threefold level that lies clear of the other bands, so no split-off energy is given."]}, "run_times": {"this_property": ["r²SCAN+SOC single point with band energies (16 atoms, 48 k-points, with a search for the band edges over many further k-points): 14 s on 16 vCPUs (AMD EPYC)."]}}